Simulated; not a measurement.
{"formula": "In3Ga3Sn8", "space_group": "Immm", "property": "relaxed structure and formation energy", "method": {"name": "r²SCAN", "program": "dft", "known_error": "On alloys and other crystals with few anions or none in our tests, it missed measured formation enthalpies by 0.05 eV per atom and volumes by 1.5% on average. Its competing phases and elements may have used any of our builds. Put on one zero, their energies agreed within 0.13 meV per atom in nine of ten, but about one magnetic run in fifty ended in another state."}, "notes": ["The values with spin–orbit coupling rest on a further run, with no atom moved. All the others leave it out.", "The hull is built from a list of measured and predicted phases of these elements, in the same method. Most of those were relaxed by a learned potential and then loosely by DFT, which in a few left the potential's cell as it was.", "The states at the Fermi level are averaged over about 0.1 eV.", "A label such as In1 counts that element's sites, in the structure's order.", "The formation energy is relative to tetragonal In, α-Ga and grey Sn.", "Our list of phases has no other structure of this formula, so none was compared.", "r²SCAN puts grey tin, the reference for Sn, about 0.1 eV per atom too far below white tin, the metal (against the real difference in Mehl et al., arXiv:2010.07168). So a metal's formation energy can be about 0.1 eV too high for each Sn atom, as our fit to measured intermetallics also finds, with a wide scatter. That changes its energy above the hull only where elemental Sn is a competing phase."], "caution": "Some of these results are doubtful; see the notes after them.", "values": {"formation_energy_eV_per_atom": 0.135, "energy_above_hull_meV_per_atom": 135, "cohesive_energy_eV_per_atom": 2.85, "band_gap_eV": 0.0, "states_at_fermi_level_per_eV_per_atom": 0.49, "unenhanced_sommerfeld_coefficient_mJ_per_K2_per_mol_of_atoms": 1.16, "density_g_per_cm3": 6.82, "volume_Å3_per_atom": 26.14, "magnetic_order": "none", "formation_energy_with_spin_orbit_eV_per_atom": 0.137, "band_gap_with_spin_orbit_eV": 0.0, "states_at_fermi_level_with_spin_orbit_per_eV_per_atom": 0.49, "dimensions_of_bonding": 3, "is_polar": false, "nearest_neighbours_Å": {"Ga–Ga": 2.66, "Ga–Sn": 2.92, "In–Sn": 3.23}, "neighbours": {"In1": "8 Sn at 3.32 Å and 2 In at 3.34 Å", "In2": "8 Sn (4 at 3.23 and 4 at 3.37 Å) and 1 In at 3.34 Å", "Ga1": "4 Ga at 2.66 Å and 4 Sn at 2.95 Å", "Ga2": "3 Ga (2 at 2.66 and 1 at 3.18 Å) and 6 Sn (2 at 2.92 and 4 at 3.14 Å)", "Sn1": "3 Ga (1 at 2.95 and 2 at 3.14 Å), 3 Sn (2 at 3.11 and 1 at 3.28 Å) and 2 In at 3.23 Å", "Sn2": "1 Ga at 2.92 Å, 4 Sn (2 at 3.11, 1 at 3.24 and 1 at 3.28 Å) and 4 In (2 at 3.32 and 2 at 3.37 Å)"}, "lowest_mixture_of_other_formulas": [{"formula": "Sn", "share_of_atoms": 0.571}, {"formula": "Ga", "share_of_atoms": 0.214}, {"formula": "In", "share_of_atoms": 0.214}], "energy_above_that_mixture_meV_per_atom": 135}, "structure": {"cell": {"a": 4.261, "b": 11.953, "c": 14.371}, "sites": [["In", "2a", 0, 0, 0], ["In", "4i", 0, 0, 0.2324], ["Ga", "2d", 0.5, 0, 0.5], ["Ga", "4h", 0, 0.1332, 0.5], ["Sn", "8l", 0, 0.3445, 0.1593], ["Sn", "8l", 0, 0.3363, 0.3872]], "relaxed_in": "r²SCAN", "before_relaxation": {"source": "a calculated one from the Alexandria database", "space_group": "Immm", "cell": {"a": 4.961, "b": 11.525, "c": 13.039}, "sites": [["In", "2a", 0, 0, 0], ["In", "4i", 0, 0, 0.2781], ["Ga", "2d", 0.5, 0, 0.5], ["Ga", "4h", 0, 0.1284, 0.5], ["Sn", "8l", 0, 0.3007, 0.1423], ["Sn", "8l", 0, 0.3606, 0.3752]]}}, "notes_on_the_results": {"notes": ["DFT reaches this structure both by itself and after a learned potential has taken the relaxation's first steps. No distortion of lower symmetry was looked for, except any that an order of spins or orbitals brings, so the crystal may be unstable against one.", "The crystal's relaxation moved far from the starting structure.", "No moments survive from a start with parallel spins."]}, "run_times": {"relaxation_and_ground_state": ["The learned potential PET-MAD, first guess at the structure, which DFT may not use (14 atoms): 15 s on 4 vCPUs (AMD EPYC).", "r²SCAN single point, 4 runs (14 atoms): from 16 s (81 k-points, light settings) to 30 s (81 k-points, spin-polarised, light settings) on 4 vCPUs (Intel Xeon), summing to 98 s.", "r²SCAN relaxation, 5 runs (14 atoms): from 10 s (40 k-points, 6 steps) to 48 s (288 k-points, 6 steps) on 16 vCPUs, summing to 2.2 min.", "r²SCAN relaxation (14 atoms, 40 k-points, 7 steps): 41 s on 4 vCPUs (Intel Xeon).", "r²SCAN single point with band energies (14 atoms, 135 k-points, bands at 119 k-points): 35 s on 16 vCPUs (Intel Xeon).", "r²SCAN single point with density of states (14 atoms, 81 k-points, 648-point k-mesh for the density of states): 22 s on 16 vCPUs (AMD EPYC).", "r²SCAN+SOC single point with density of states (14 atoms, 81 k-points, 648-point k-mesh for the density of states): 33 s on 16 vCPUs (AMD EPYC).", "Together these used 69 vCPU-minutes."]}}